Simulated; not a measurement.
{"formula": "Na2CuHgF6", "space_group": "P2_1/c", "property": "relaxed structure and formation energy", "method": {"name": "r²SCAN+U (U = 3 eV on Cu)", "program": "dft", "known_error": "On oxides, oxysalts and halides of mono- and divalent Cu in our tests, each left out of the fit of its elements' energies, it missed measured formation enthalpies by 0.02 eV per atom on average. Its competing phases and elements may have used any of our builds. Put on one zero, their energies agreed within 0.13 meV per atom in nine of ten, but about one magnetic run in fifty ended in another state."}, "notes": ["A learned potential took the relaxation's first steps, and DFT finished it. No distortion of lower symmetry was looked for, except any that an order of spins or orbitals brings, so the crystal may be unstable against one.", "The values with spin–orbit coupling rest on a further run, with no atom moved and the spins started along c. All the others leave it out.", "The hull is built from a list of measured and predicted phases of these elements, in the same method. Most of those were relaxed by a learned potential and then loosely by DFT, which in a few left the potential's cell as it was.", "The energies of the metals with a U, and of O₂, F₂ and Cl₂, each have a shift that is fitted to measured formation enthalpies.", "A label such as F1 counts that element's sites, in the structure's order.", "The formation energy is relative to bcc Na, Cu's fitted energy, solid Hg and F₂'s fitted energy.", "Our list of phases has no other structure of this formula, so none was compared.", "Its gap is called direct or indirect in the zone of the magnetic cell, which is twice as large as the crystal's primitive cell and folds its bands.", "In our tests on five chlorides and bromides, the gap in r²SCAN with a U was up to 1.5 eV too narrow. We have tested no fluoride, whose gap may be several eV too narrow.", "r²SCAN+U can choose the wrong magnetic order, or give one to a crystal that really has none."], "caution": "Some of these results are doubtful; see the notes after them.", "values": {"formation_energy_eV_per_atom": -2.239, "energy_above_hull_meV_per_atom": 29, "band_gap_eV": 2.84, "gap_is_direct": true, "least_direct_gap_eV": 2.84, "density_g_per_cm3": 5.27, "volume_Å3_per_atom": 13.35, "magnetic_order": "antiferromagnetic", "kind_of_order_is_decided_in_this_method": false, "net_moment_μB_per_formula_unit": 0.0, "formation_energy_with_spin_orbit_eV_per_atom": -2.234, "band_gap_with_spin_orbit_eV": 2.79, "dimensions_of_bonding": 3, "is_polar": false, "nearest_neighbours_Å": {"Cu–F": 1.91, "Hg–F": 2.13, "Na–F": 2.27}, "neighbours": {"Na": "7 F at 2.27 to 2.73 Å", "Cu": "6 F (4 at 1.91 and 2 at 2.41 Å) [CuF₆ octahedron, uneven bonds, angles 84 to 96°]", "Hg": "6 F (2 at 2.13, 2 at 2.40 and 2 at 2.44 Å, the nearest two 180° apart)", "F1": "1 Cu at 1.91 Å, 3 Na (1 at 2.28, 1 at 2.63 and 1 at 2.73 Å) and 1 Hg at 2.40 Å", "F2": "1 Cu at 1.91 Å, 2 Na at 2.27 and 2.42 Å and 1 Hg at 2.44 Å", "F3": "1 Hg at 2.13 Å, 2 Na at 2.30 Å and 1 Cu at 2.41 Å"}, "shortest_distances_of_other_pairs_Å": {"Na–Cu": 3.11, "Na–Hg": 3.37, "Na–Na": 3.82}, "lowest_mixture_of_other_formulas": [{"formula": "Na2CuF4", "space_group": "P2_1/c", "share_of_atoms": 0.7, "formation_energy_eV_per_atom": -2.542, "structure_is_from": "the Materials Project"}, {"formula": "HgF2", "space_group": "Fm-3m", "share_of_atoms": 0.3, "formation_energy_eV_per_atom": -1.628, "structure_is_from": "the Materials Project"}], "energy_above_that_mixture_meV_per_atom": 29}, "structure": {"cell": {"a": 5.661, "b": 5.724, "c": 9.574, "beta": 120.61}, "sites": [["Na", "4e", 0.202, 0.066, 0.7271], ["Cu", "2a", 0, 0, 0], ["Hg", "2d", 0.5, 0, 0.5], ["F", "4e", 0.0942, 0.2122, 0.4406], ["F", "4e", 0.1828, 0.6705, 0.4111], ["F", "4e", 0.4055, 0.0741, 0.2585]], "relaxed_in": "r²SCAN+U (U = 3 eV on Cu)", "before_relaxation": {"source": "a calculated one from the Alexandria database", "space_group": "P2_1/c", "cell": {"a": 5.783, "b": 5.787, "c": 9.895, "beta": 119.13}, "sites": [["Na", "4e", 0.1978, 0.0614, 0.7243], ["Cu", "2a", 0, 0, 0], ["Hg", "2d", 0.5, 0, 0.5], ["F", "4e", 0.0963, 0.215, 0.4431], ["F", "4e", 0.1691, 0.6702, 0.4052], ["F", "4e", 0.4232, 0.0853, 0.2719]]}}, "notes_on_the_results": {"notes": ["The lowest orders that were compared lie within 1 meV per magnetic atom of each other, so in this method the crystal would order only below about 10 K, if at all, unless other pairs of spins couple more strongly.", "Through its 7 F, Na shares a face with 1 Cu, edges with 3 Na, 1 Cu and 3 Hg, and corners with 4 Na, 2 Cu and 1 Hg. Through its 6 F, Cu shares faces with 2 Na, edges with 2 Na, and corners with 4 Na and 6 Hg. Through its 6 F, Hg shares edges with 6 Na, and corners with 2 Na and 6 Cu.", "The magnetic order is undecided, since the lowest states are too close to rank with confidence.", "Occupations of the d shells' natural orbitals, out of 1 for each spin, with U = 3 eV on Cu: Cu, majority 1.00 × 2, 0.99 × 3 and minority 1.00 × 2, 0.99 × 2, 0.23.", "The electrons with a U may settle in several states, and this is the lowest that a search found in this cell."]}, "run_times": {"relaxation_and_ground_state": ["The learned potential PET-MAD, first guess at the structure, which DFT may not use (20 atoms): 12 s on 4 vCPUs (Intel Xeon).", "r²SCAN+U single point, 6 runs (20 atoms): from 10 s (36 k-points, light settings) to 50 s (36 k-points, spin-polarised, light settings) on 4 vCPUs (Intel Xeon), summing to 2.4 min.", "r²SCAN+U single point, 12 runs (spin-polarised): from 8 s (40 atoms, 12 k-points, light settings) to 69 s (40 atoms, 80 k-points) on 16 vCPUs, summing to 4.7 min.", "r²SCAN+U search for the lowest filling of the orbitals (20 atoms, 12 k-points, spin-polarised, light settings): 76 s on 4 vCPUs (Intel Xeon).", "r²SCAN+U search for the lowest filling of the orbitals (40 atoms, 9 k-points, spin-polarised, light settings): 13 s on 16 vCPUs (Intel Xeon).", "r²SCAN+U relaxation (20 atoms, 36 k-points, spin-polarised, 7 steps): 26 s on 16 vCPUs (Intel Xeon).", "r²SCAN+U single point with band energies, 3 runs (40 atoms, spin-polarised): from 29 s (18 k-points, bands at 10 k-points) to 2.0 min (80 k-points, bands at 7 k-points) on 16 vCPUs (Intel Xeon), summing to 4.0 min.", "r²SCAN+U+SOC single point with band energies (40 atoms, 18 k-points, bands at 10 k-points): 99 s on 16 vCPUs (Intel Xeon).", "Together these used 3.2 vCPU-hours."]}}